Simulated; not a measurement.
{"formula": "La3Pd5", "space_group": "P-62m", "property": "plasma frequency and Fermi velocity", "method": {"name": "r²SCAN", "program": "The DFT code and BoltzTraP2 26.3.1", "known_error": "In our tests on 28 metals, its plasma frequencies missed the measured ones by 13% in the median and were mostly too high, most of all in the magnets Fe and FeSn, at 1.7 and 2.6 times the measured."}, "notes": ["BoltzTraP2 interpolated the bands from 629 irreducible k-points. The sums over the Fermi surface are at 300 K, without spin–orbit coupling. The plasma frequency is Drude's, unscreened. All electrons are taken to have one mean free path λ, which isn't calculated. Correlations that make electrons heavier are left out."], "caution": "The crystal's structure or ground state is in some doubt; see the notes after the results.", "values": {"plasma_frequency_eV": 2.49, "rms_fermi_velocity_1e5_m_per_s": 3.71, "resistivity_times_mean_free_path_1e-16_ohm_m2": 31.6, "lowest_plasma_frequency_eV": 2.42, "highest_plasma_frequency_eV": 2.62, "resistivity_times_mean_free_path_along_best_axis_1e-16_ohm_m2": 28.7, "resistivity_times_mean_free_path_along_worst_axis_1e-16_ohm_m2": 33.3}, "structure": {"cell": {"a": 7.171, "c": 4.041}, "sites": [["La", "3f", 0.3509, 0, 0], ["Pd", "2d", "1/3", "2/3", 0.5], ["Pd", "3g", 0.7708, 0, 0.5]], "relaxed_in": "r²SCAN", "starting_structure": "a calculated one, made by putting other elements into a structure from the Materials Project or the Crystallography Open Database and relaxing it with the learned potential PET-OMat"}, "ground_state": {"method": "r²SCAN", "program": "dft", "energy_above_hull_meV_per_atom": 6, "magnetic_order": "none"}, "notes_on_the_results": {"notes": ["The plasma frequency is 2.42 eV in the ab plane and 2.62 along c, with a root mean square of 2.49. On their own k-mesh, these sums have 0.39 states per eV and atom at the Fermi level.", "The resistivity times λ is 33.3 × 10⁻¹⁶ Ω m² in the ab plane and 28.7 along c, with a harmonic mean of 31.6.", "The remaining notes are on the crystal's structure and ground state.", "The crystal lies 6 meV per atom above another structure of this formula, one built by analogy with a form of La₃Ge₅, in space group Fdd2."]}, "run_times": {"this_property": ["r²SCAN single point with band energies, 2 runs (8 atoms, 360 k-points): 28 s (bands at 56 k-points) and 37 s (bands at 108 k-points) on 4 vCPUs (AMD EPYC).", "r²SCAN single point with band energies, 5 runs (8 atoms, 360 k-points): from 16 s (bands at 252 k-points) to 25 s (bands at 629 k-points) on 16 vCPUs (AMD EPYC), summing to 1.8 min.", "BoltzTraP2, band interpolation and Boltzmann transport, 4 runs (8 atoms): from 3 s (5 bands, 56 irreducible k-points) to 6 s (6 bands, 629 irreducible k-points) on 4 vCPUs (Intel Xeon), summing to 17 s.", "Together these used 34 vCPU-minutes."]}}